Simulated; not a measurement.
{"what": "The passage of one Cd atom through monolayer 1H-WS₂ with a vacancy of one W and all its six S neighbours.", "series": ["Metals through monolayer 1H-WS₂ with a vacancy of one W and all its six S neighbours (the metal changes)", "Cd through openings in monolayer 1H-WS₂ (the opening changes)"], "method": "Plane-wave PAW DFT in our DFT code, with a smooth cutoff about 390 eV, Gaussian smearing of 0.01 eV, a dipole correction and a search for lower electronic states at each minimum and top. Structures, and every value that names no other method, are from r²SCAN+rVV10 on Γ alone, at its own lattice constant. The values of HSE06+rVV10, rev-vdW-DF2, RPBE are single points at those structures, and not their own minima or saddles. HSE06's rVV10 has our DFT code's own fitted damping. RPBE has no dispersion. Each value under energies includes the change that r²SCAN+rVV10 gave on a Γ-centred 3×3 k-mesh. The periodic cell is neutral, with one guest, and the sheet free-standing, with no substrate, metal film or field. Energies are static, with no zero-point or thermal terms, and with collinear spin and no spin–orbit coupling.", "search": "The learned potential PET-MAD-S 1.6 proposed the structures: it dropped the atom on up to ten spots of each face (or of one, where they're alike) and put it at 16 random places in the sheet, all within 3.8 Å of the defect's middle. The minima and tops given here were then relaxed in r²SCAN+rVV10, with every atom free and the cell fixed, the tops by a climbing elastic band. The atom was also dropped into the widest channel in r²SCAN+rVV10 itself. The path is the lowest over all those hops, which may be joined through copies by symmetry. Hops that looked far lower than the highest weren't climbed. No path was tried on which the atom stays behind in place of one of the sheet's, so a lower route may exist.", "lab_check": "The barriers are unchecked, as we found no measured one for a metal's passage through a known opening. Against related measurements, mostly on supported sheets or bulk crystals, r²SCAN+rVV10 missed two of our marks. Taking a top under the free atom's energy plus 0.3 eV as passable, it gave 4 of 5 reported outcomes (3 of them inferred with DFT's help), but not the only one that was blocked, Au at bilayer silica. For K on graphene it gave a binding 46% (0.46 eV) stronger, and a height just over 7% lower, than those on graphite, against marks of 25% and 7%. It met our marks on 6 bond lengths in graphene's holes (1.2% off on average; 4 are EXAFS fits of N-doped carbon powders) and on adatoms' sites and magnetism (5 of 6 right, but not Co's site).", "known_errors": "The search can miss a lower path or minimum. A second one, with other random starts and twice the effort, moved 5 of 58 random cases' barriers by over 0.1 eV: one down by 0.4 eV (53%), and four up by 8 to 14%. Another learned potential led DFT to a barrier over 0.1 eV lower in 2 of 27 (by 4 to 5%), and to such a deeper minimum in 1 of 28 (by 7% of its binding). Cells about twice as large moved 10 barriers by 0.05 eV on average (1.5% of their mean, but 45% of the smallest), and their binding energies by up to 7%, though the cases that depend most on the k-mesh weren't among them. In 4 cases VASP, on the same structures, differed by up to 0.02 eV in the barrier (at most 8%) and up to 0.13 eV in the binding energy (29% of that one).", "definitions": "A minimum counts if the guest has pulled none of the sheet's atoms from its place and lies within 4.6 Å of the defect's axis, or else only where no other was found. A landing is the lowest such one that an atom dropped from that side relaxed into, which can lie within the sheet, or at which the proposed paths stopped at over 2.1 Å from the middle on that side, if the way from there has the same top. A barrier is the path's top over that landing, so it leaves out the energy to get away again afterwards. The binding energy is the free atom's and the empty sheet's, less that of the deepest minimum that counts, which needn't lie on the path. A height is over the sheet's middle plane, as that lies about the atom. The solid metal is hcp Cd.", "empty_sheet": {"cell": "W26S48", "unstrained_lattice_constant_A": 3.17, "faces_are_alike": true, "widest_straight_channel_radius_to_the_nuclei_A": 3.11, "cell_moment_muB": {"r²SCAN+rVV10": 4.0, "HSE06+rVV10": 4.0, "rev-vdW-DF2": 2.0, "RPBE": 4.0}, "highest_filled_and_lowest_empty_level_from_the_upper_vacuum_eV": {"r²SCAN+rVV10": [-5.6, -5.21], "HSE06+rVV10": [-5.9, -5.0]}, "about": "This is the lowest form that was found from starts near the plain cut. One whose atoms have hopped to other sites could be lower.", "largest_move_as_the_opening_relaxed_A": 0.34}, "free_atom_moment_muB": {"r²SCAN+rVV10": 0.0, "HSE06+rVV10": 0.0, "rev-vdW-DF2": 0.0, "RPBE": 0.0}, "outcome": "From above the atom relaxes as far as it does from below, so no barrier was found on the way in. What holds it back is the depth of its minimum. In r²SCAN+rVV10 the opening holds the atom 4.1 eV more tightly than the perfect sheet does, so getting away costs more than passing.", "energies": {"barrier_from_above_eV": {"r²SCAN+rVV10": 0.0}, "binding_energy_eV": {"r²SCAN+rVV10": 4.32, "HSE06+rVV10": 4.38, "rev-vdW-DF2": 3.79, "RPBE": 3.21}, "deepest_minimum_over_the_solid_metal_eV": {"r²SCAN+rVV10": -2.99}, "deepest_minimum_over_an_adatom_on_the_perfect_sheet_eV": {"r²SCAN+rVV10": -4.11, "HSE06+rVV10": -4.15, "rev-vdW-DF2": -3.63, "RPBE": -3.36}}, "agreement": {"binding_energy": "The 4 functionals span 1.17 eV (27% of r²SCAN+rVV10's value), and agree on the sign."}, "landing_from_above": {"height_A": 0.0, "nearest_neighbours_A": {"W": [3.03, 3.03, 3.03, 3.03, 3.05, 3.05]}, "guest_hirshfeld_moment_muB": 0.04, "guest_bader_charge_e": 0.02, "largest_move_of_a_sheet_atom_A": 0.16, "cell_moment_muB": {"r²SCAN+rVV10": 2.0, "HSE06+rVV10": 2.0, "rev-vdW-DF2": 0.0, "RPBE": 2.0}, "highest_filled_and_lowest_empty_level_from_the_upper_vacuum_eV": {"r²SCAN+rVV10": [-5.71, -5.52], "HSE06+rVV10": [-5.98, -5.55]}}, "structures": {"about": "Cartesian positions in Å, from r²SCAN+rVV10, of the guest and of 24 of the sheet's atoms about its way.", "cell": [[14.265, 8.236, 0.0], [-14.265, 8.236, 0.0], [0.0, 0.0, 17.0]], "empty": ["W 3.11 -0.20 0.00", "S 4.69 -0.93 1.57", "S 4.69 -0.93 -1.57", "S -2.88 1.66 1.50", "S -2.88 1.66 -1.50", "W -1.35 2.82 0.00", "S -1.54 4.54 1.58", "S -1.54 4.54 -1.58", "W 1.37 2.82 0.00", "S 2.90 1.68 1.51", "S 2.90 1.68 -1.51", "S 1.55 4.55 1.58", "S 1.55 4.55 -1.58", "W -1.76 -2.60 0.00", "S -0.01 -3.35 1.51", "S -0.01 -3.35 -1.51", "W 1.73 -2.59 0.00", "S 3.15 -3.60 1.57", "S 3.15 -3.60 -1.57", "S -3.16 -3.61 1.58", "S -3.16 -3.61 -1.58", "S -4.70 -0.94 1.58", "S -4.70 -0.94 -1.58", "W -3.11 -0.24 0.00"], "landing_from_above": ["Cd -0.01 -0.01 0.00", "W 3.02 -0.11 0.00", "S 4.65 -0.89 1.55", "S 4.65 -0.89 -1.56", "S -2.98 1.71 1.54", "S -2.98 1.71 -1.54", "W -1.42 2.70 0.00", "S -1.54 4.49 1.56", "S -1.54 4.49 -1.56", "W 1.41 2.67 0.00", "S 2.96 1.71 1.55", "S 2.96 1.71 -1.55", "S 1.55 4.47 1.55", "S 1.55 4.47 -1.56", "W -1.64 -2.56 0.00", "S -0.01 -3.44 1.54", "S -0.01 -3.44 -1.54", "W 1.63 -2.58 0.00", "S 3.11 -3.58 1.56", "S 3.11 -3.58 -1.56", "S -3.11 -3.58 1.56", "S -3.11 -3.58 -1.56", "S -4.65 -0.90 1.56", "S -4.65 -0.90 -1.56", "W -3.04 -0.14 0.00"]}, "run_times": ["relaxation with r²SCAN+rVV10 in our DFT code (3 atoms): 5 s on 8 vCPUs (AMD EPYC).", "starting structures, relaxed by the learned potential PET-MAD-S 1.6 (74 atoms): 61 s on 4 vCPUs (AMD EPYC).", "r²SCAN+rVV10 relaxations in our DFT code, with searches for lower electronic states, 22 runs (74 to 75 atoms): 188 to 1,615 s each on 16 vCPUs (AMD EPYC, Intel Xeon).", "a search for resting places and paths, by the learned potential PET-MAD-S 1.6 (75 atoms): 179 s on 8 vCPUs (AMD EPYC).", "single points in our DFT code, with searches for lower electronic states, by r²SCAN+rVV10, rev-vdW-DF2, RPBE, 3 runs (1 to 75 atoms): 16 to 1,722 s each on 16 vCPUs (AMD EPYC, Intel Xeon).", "HSE06+rVV10 single point in our DFT code, started from r²SCAN+rVV10's, with searches for lower electronic states, 2 runs (1 to 75 atoms): 13 to 58 s each on one H100.", "HSE06+rVV10 single point in our DFT code, started from r²SCAN+rVV10's, with searches for lower electronic states (74 atoms): 74 s on one H200.", "r²SCAN+rVV10 relaxation of the solid metal in our DFT code (2 atoms): 7 s on 8 vCPUs (AMD EPYC)."]}